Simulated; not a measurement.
{"formula": "Tl4CrI6", "space_group": "P4/mnc", "property": "effective masses", "method": {"name": "r²SCAN+U+rVV10 without spin–orbit coupling or phonons, as the bare bands' conductivity masses, averaged over each edge's carriers at 300 K", "program": "The DFT code and BoltzTraP2 26.3.1"}, "notes": ["A carrier's mass is the harmonic mean over directions.", "The distance to the next band is the least at one k-point, among the states within 0.1 eV of the edge.", "A density-of-states mass is that of one band with both spins which would hold as many carriers.", "Spin–orbit coupling on its heavy atoms can change the masses markedly.", "The moments are held in their order, which a real crystal may have lost at 300 K. Another order, even of nearly the same energy, can halve or double a heavy mass.", "These masses can depend strongly on the U, and with the same U two codes differed by a quarter in one of our tests. Real carriers in such a crystal may hop as small polarons, which are left out.", "Coordinates of k are in the reciprocal axes of the conventional cell.", "The remaining notes are on the crystal's structure and ground state.", "A measured crystal that otherwise matches it is reported with a distortion to a lower symmetry, which the calculated one lacks.", "In our tests on five chlorides and bromides, the gap in r²SCAN with a U was up to 1.5 eV too narrow.", "r²SCAN+U+rVV10 can choose the wrong magnetic order, or give one to a crystal that really has none."], "caution": "Some of these results are doubtful; see the notes after them.", "values": {"electron_mass_mₑ": 0.9, "electron_masses_by_direction_mₑ": {"in the ab plane": 1.3, "along c": 0.56}, "electron_density_of_states_mass_mₑ": 0.53, "effective_density_of_conduction_states_at_300_K_per_cm3": 9.8e+18, "conduction_bottom_at": "Γ", "distance_to_the_next_conduction_band_of_its_spin_eV": 0.24, "distance_to_the_conduction_bottom_of_the_other_spin_eV": 0.95, "hole_mass_mₑ": 7.9, "hole_masses_by_direction_mₑ": {"in the ab plane": 7.2, "along c": 9.8}, "hole_density_of_states_mass_mₑ": 8.0, "effective_density_of_valence_states_at_300_K_per_cm3": 5.7e+20, "valence_top_at": "near k = (0.16, 0.16, 0)", "distance_to_the_next_valence_band_of_its_spin_eV": 0.0, "distance_to_the_valence_top_of_the_other_spin_eV": 0.61}, "structure": {"cell": {"a": 9.053, "c": 9.65}, "sites": [["Tl", "8g", 0.1427, 0.6427, 0.25], ["Cr", "2a", 0, 0, 0], ["I", "4e", 0, 0, 0.2839], ["I", "8h", 0.142, 0.3033, 0]], "relaxed_in": "r²SCAN+U+rVV10 (U = 1 eV on Cr)", "starting_structure": "a calculated one from the Materials Project"}, "ground_state": {"method": "r²SCAN+U+rVV10", "program": "dft", "energy_above_hull_meV_per_atom": 0, "magnetic_order": "ferromagnetic", "kind_of_order_is_decided_in_this_method": false}, "notes_on_the_results": {"notes": ["The gap of these bands, 0.77 eV, is well under HSE06's, 2.00, but HSE06 can overstate the gaps of such compounds, so either may be the nearer.", "The remaining notes are on the crystal's structure and ground state.", "The magnetic order is undecided, since the lowest states are too close to rank with confidence. The spins lie 8.0 Å or more apart and hardly couple, so they would be paramagnetic at all but the lowest temperatures.", "The gap depends on the order: in r²SCAN+U+rVV10 and on the same k-points, another state, with opposed spins and no net moment, has a gap that is 0.09 eV wider.", "The ground state's band edges weren't searched for again with spin–orbit coupling, so its gap with that may be too wide."], "on_the_method": {"known_error": "We have no test on magnets or on bands as narrow as its holes', whose masses depend strongly on the functional and the U, and whose real carriers often hop as small polarons."}}, "run_times": {"this_property": ["r²SCAN+U+rVV10 single point with band energies, 6 runs (22 atoms, 48 k-points, spin-polarised): from 34 s (bands at 1 k-point) to 6.3 min (bands at 320 k-points) on 16 vCPUs (AMD EPYC), summing to 16 min.", "BoltzTraP2, band interpolation and Boltzmann transport (22 atoms, 4 bands, 211 irreducible k-points): 2 s on 4 vCPUs (Intel Xeon).", "Together these used 4.4 vCPU-hours."]}}